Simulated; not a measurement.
{"formula": "LiSrEuPoO6", "space_group": "Pc", "property": "magnetic ground state among collinear orders", "method": {"name": "r²SCAN", "program": "dft", "known_error": "On compounds whose moments are Eu's in our tests, it told rightly whether a magnet has a net moment or is an antiferromagnet in 40 of 65, gave a net moment to 25 of the 51 antiferromagnets, and gave moments to all 6 that have no magnetic order."}, "notes": ["The moments are spins alone, and a site's is that within a sphere whose radius is about 0.4 of its atom's shortest bond.", "A label such as O3 counts that element's sites, in the structure's order.", "The values with spin–orbit coupling rest on a further run, with no atom moved and the spins started along c. All the others leave it out.", "Nearly all the compounds of Po from which the hull is built are copies of like elements' compounds, so a missing competing phase is likelier than usual.", "r²SCAN puts Eu's filled 4f levels too high, which narrows the gap of a compound of divalent Eu or closes it, and its volume can be 5% too small. It also binds trivalent Eu too weakly, by about 0.6 eV for each Eu atom beyond its usual error, in our test against measurement.", "Beside the open 4f shell of trivalent Ce, Eu or Yb, the gap in r²SCAN usually opens at the 4f levels, and was 4 to 8 times too narrow in our tests on five oxides."], "caution": "Some of these results are doubtful; see the notes after them.", "values": {"magnetic_order": "ferromagnetic", "kind_of_order_is_decided_in_this_method": false, "net_moment_μB_per_formula_unit": 6.0, "magnetisation_T": 0.53, "site_moments_μB": {"Eu": 5.97, "O3": -0.04, "O6": -0.03}, "with_spin_orbit": {"sizes_of_spin_moments_μB": {"Eu": 5.94}, "net_spin_moment_μB_per_formula_unit": 5.97}, "without_it_on_the_same_k_points": {"sizes_of_spin_moments_μB": {"Eu": 5.97}, "net_spin_moment_μB_per_formula_unit": 6.0}, "list_of_orders": [{"order": "parallel spins", "energy_meV_per_magnetic_atom": 0}, {"order": "spins opposed in none of the Eu–Eu pairs at 5.32 Å, none at 5.37 Å, none at 5.65 Å and all at 5.88 Å", "energy_meV_per_magnetic_atom": 0.6}, {"order": "spins opposed in half of the Eu–Eu pairs at 5.32 Å, half at 5.37 Å, none at 5.65 Å and none at 5.88 Å", "energy_meV_per_magnetic_atom": 1.6}, {"order": "spins opposed in half of the Eu–Eu pairs at 5.32 Å, half at 5.37 Å, none at 5.65 Å and all at 5.88 Å", "energy_meV_per_magnetic_atom": 1.9}, {"order": "spins opposed in all of the Eu–Eu pairs at 5.32 Å, all at 5.37 Å, none at 5.65 Å and none at 5.88 Å", "energy_meV_per_magnetic_atom": 3.4}]}, "structure": {"cell": {"a": 5.653, "b": 5.883, "c": 9.708, "beta": 124.91}, "sites": [["Li", "2a", 0, 0.2384, 0], ["Sr", "2a", 0.241, 0.2064, 0.7521], ["Eu", "2a", 0.766, 0.3158, 0.2581], ["Po", "2a", 0.4988, 0.2408, 0.5], ["O", "2a", 0.1434, 0.0657, 0.4462], ["O", "2a", 0.2483, 0.4792, 0.9489], ["O", "2a", 0.3712, 0.2124, 0.2556], ["O", "2a", 0.6705, 0.2915, 0.7472], ["O", "2a", 0.7239, 0.0573, 0.0561], ["O", "2a", 0.8229, 0.4398, 0.5334]], "relaxed_in": "r²SCAN", "starting_structure": "a guess, made by putting other elements into another crystal's structure, with its cell estimated from like compounds, by learned potentials and a fit to DFT's volumes"}, "ground_state": {"method": "r²SCAN", "program": "dft", "energy_above_hull_meV_per_atom": 48}, "notes_on_the_results": {"notes": ["By their coarse meshes of k-points, the list's energies can be several meV off.", "Its Eu has a moment of about 6 μB, which marks it as trivalent, or nearly so. The real trivalent ion has no moment in its ground state, since its orbital moment, which is left out here, cancels its spin. r²SCAN also puts its one empty majority-spin 4f level at or just above the Fermi level, which closes any real gap or makes it far too narrow.", "The magnetic order is undecided, since the lowest states are too close to rank with confidence. One of them has opposed spins and no net moment, and the values are for another. The pairs that O bridges at over 140° are Eu–O–Eu at 5.32 Å (161°) and 5.37 Å (158°).", "This is the lowest state found from 12 collinear starts. The list's distances and energies, per Eu, are from rougher runs with fewer k-points, on the structure relaxed from parallel spins. With the full k-points, and relaxed only where that promised a gain, the best other state lies 0.6 meV per Eu higher. The gap depends on the order: in r²SCAN and on the same k-points, another state, with opposed spins and no net moment, has a gap that is 0.06 eV wider. In the rougher runs, an opposed order at +3.5 meV per Eu has a gap in r²SCAN that is 0.15 eV wider than parallel spins'. The list leaves out further states, from +2.1 up."]}}